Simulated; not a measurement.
{"formula": "C15H16BrNO5", "space_group": "P-1", "property": "relaxed structure and formation energy", "method": {"name": "r²SCAN+rVV10", "program": "dft", "known_error": "On molecular and organic crystals with hydrogen in our tests, none with a Hubbard U, it put 14 formation energies 0.1 eV per atom below their measured enthalpies, and made volumes 5% too small, on average. Its competing phases and elements may have used any of our builds. Put on one zero, their energies agreed within 0.13 meV per atom in nine of ten, but about one magnetic run in fifty ended in another state."}, "notes": ["DFT took every step of the relaxation. No distortion of lower symmetry was looked for, except any that an order of spins or orbitals brings, so the crystal may be unstable against one.", "The hull is built from a list of measured and predicted phases of these elements, in the same method. Most of those were relaxed by a learned potential and then loosely by DFT, which in a few left the potential's cell as it was.", "The formation energy leaves out zero-point energy, which matters with so much hydrogen.", "The cohesive energy is relative to free atoms, and not to free molecules.", "An organic compound can lie far above the hull and still keep, since its bonds change only over high barriers.", "The groups are judged by their atoms' distances, and leave out bonds to metals.", "A label such as C1 counts that element's sites, in the structure's order.", "The formation energy is relative to graphite, H₂ molecules, O₂ molecules, N₂ molecules and solid Br₂.", "Our list of phases has no other structure of this formula, so none was compared.", "In a crystal of molecules, the gap in r²SCAN+rVV10 was typically 35 to 45% narrower than by G₀W₀ in our tests."], "caution": "Some of these results are doubtful; see the notes after them.", "structure": {"cell": {"a": 8.185, "b": 10.471, "c": 10.331, "alpha": 96.78, "beta": 114.97, "gamma": 104.92}, "sites": [["C", "2i", 0.0183, 0.282, 0.2055], ["C", "2i", 0.045, 0.7761, 0.0641], ["C", "2i", 0.0745, 0.8128, 0.9483], ["C", "2i", 0.1139, 0.7896, 0.5632], ["C", "2i", 0.1364, 0.8687, 0.2022], ["C", "2i", 0.1255, 0.6699, 0.7655], ["C", "2i", 0.1944, 0.4023, 0.236], ["C", "2i", 0.179, 0.7026, 0.6632], ["C", "2i", 0.2015, 0.5786, 0.8513], ["C", "2i", 0.197, 0.944, 0.9733], ["C", "2i", 0.256, 0.9984, 0.2231], ["C", "2i", 0.2882, 0.0383, 0.11], ["C", "2i", 0.3502, 0.5268, 0.8322], ["C", "2i", 0.3586, 0.1882, 0.786], ["C", "2i", 0.4129, 0.3276, 0.7598], ["H", "2i", 0.023, 0.8398, 0.5841], ["H", "2i", 0.034, 0.7262, 0.4491], ["H", "2i", 0.0705, 0.2228, 0.284], ["H", "2i", 0.048, 0.3247, 0.9502], ["H", "2i", 0.1142, 0.8389, 0.2919], ["H", "2i", 0.1668, 0.4596, 0.1531], ["H", "2i", 0.2383, 0.8665, 0.5695], ["H", "2i", 0.2125, 0.1246, 0.7037], ["H", "2i", 0.2206, 0.9738, 0.8838], ["H", "2i", 0.281, 0.6605, 0.6496], ["H", "2i", 0.3145, 0.3677, 0.2514], ["H", "2i", 0.3698, 0.1977, 0.896], ["H", "2i", 0.3798, 0.1408, 0.1269], ["H", "2i", 0.3967, 0.3228, 0.649], ["H", "2i", 0.4569, 0.1375, 0.7787], ["H", "2i", 0.442, 0.608, 0.1589], ["O", "2i", 0.1583, 0.5445, 0.945], ["O", "2i", 0.2514, 0.6166, 0.3738], ["O", "2i", 0.3048, 0.4616, 0.491], ["O", "2i", 0.2803, 0.3935, 0.7715], ["O", "2i", 0.5141, 0.6018, 0.8796], ["N", "2i", 0.2566, 0.5015, 0.3781], ["Br", "2i", 0.3798, 0.1268, 0.4112]], "relaxed_in": "r²SCAN+rVV10", "before_relaxation": {"source": "a measured one from the Crystallography Open Database", "space_group": "P-1", "cell": {"a": 8.589, "b": 10.382, "c": 10.603, "alpha": 96.3, "beta": 112.15, "gamma": 105.65}, "sites": [["C", "2i", 0.0048, 0.284, 0.2025], ["C", "2i", 0.0397, 0.7844, 0.0518], ["C", "2i", 0.0843, 0.8114, 0.9439], ["C", "2i", 0.1068, 0.7774, 0.5584], ["C", "2i", 0.1252, 0.8755, 0.1806], ["C", "2i", 0.1279, 0.6648, 0.7626], ["C", "2i", 0.1682, 0.4032, 0.222], ["C", "2i", 0.1723, 0.6937, 0.6584], ["C", "2i", 0.207, 0.5787, 0.8489], ["C", "2i", 0.2162, 0.9323, 0.9694], ["C", "2i", 0.2561, 0.9956, 0.2032], ["C", "2i", 0.3026, 0.0253, 0.0988], ["C", "2i", 0.3479, 0.5293, 0.8256], ["C", "2i", 0.3532, 0.1889, 0.7625], ["C", "2i", 0.4137, 0.3326, 0.7581], ["H", "2i", 0.0319, 0.818, 0.5843], ["H", "2i", 0.0395, 0.7195, 0.4653], ["H", "2i", 0.0468, 0.2294, 0.2695], ["H", "2i", 0.05, 0.2971, 0.9624], ["H", "2i", 0.0936, 0.855, 0.2528], ["H", "2i", 0.1334, 0.4555, 0.1522], ["H", "2i", 0.2067, 0.8488, 0.561], ["H", "2i", 0.2342, 0.1436, 0.6906], ["H", "2i", 0.2492, 0.9529, 0.8979], ["H", "2i", 0.2547, 0.6567, 0.6469], ["H", "2i", 0.2558, 0.3673, 0.2091], ["H", "2i", 0.3538, 0.1833, 0.8524], ["H", "2i", 0.3917, 0.1074, 0.1135], ["H", "2i", 0.419, 0.3393, 0.6691], ["H", "2i", 0.4317, 0.1448, 0.7473], ["H", "2i", 0.4677, 0.62, 0.1674], ["O", "2i", 0.1714, 0.5462, 0.9437], ["O", "2i", 0.2724, 0.6159, 0.374], ["O", "2i", 0.2825, 0.445, 0.4654], ["O", "2i", 0.2876, 0.3956, 0.7754], ["O", "2i", 0.4964, 0.6049, 0.8578], ["N", "2i", 0.2483, 0.4948, 0.365], ["Br", "2i", 0.3741, 0.1226, 0.3801]]}}, "values": {"formation_energy_eV_per_atom": -0.198, "energy_above_hull_meV_per_atom": 335, "cohesive_energy_eV_per_atom": 4.76, "band_gap_eV": 2.51, "gap_is_direct": true, "least_direct_gap_eV": 2.51, "density_g_per_cm3": 1.64, "volume_Å3_per_atom": 9.86, "magnetic_order": "none", "covalent_groups_of_non_metals_per_formula_unit": {"C15H16BrNO5": 1}, "dimensions_of_bonding": 0, "is_polar": false, "nearest_neighbours_Å": {"C–H": 1.08, "C–O": 1.21, "O–N": 1.22, "C–C": 1.35, "C–Br": 1.91}, "neighbours": {"C1": "1 H at 1.09 Å and 3 C (1 at 1.51, 1 at 1.52 and 1 at 1.53 Å)", "C2, C5, C8, C10 and C12": "1 H at 1.08 to 1.09 Å and 2 C at 1.35 to 1.48 Å (C–C–C 118 to 128°)", "C3 and C6": "3 C at 1.35 to 1.52 Å", "C4 and C14": "3 H at 1.09 to 1.10 Å and 1 C at 1.48 to 1.50 Å", "C7": "2 H at 1.08 and 1.09 Å (111° apart), 1 N at 1.49 Å and 1 C at 1.53 Å (N–C–C 109°)", "C9": "1 O at 1.22 Å and 2 C at 1.46 and 1.53 Å", "C11": "2 C at 1.38 and 1.39 Å (122° apart) and 1 Br at 1.91 Å", "C13": "2 O at 1.21 and 1.32 Å (127° apart) and 1 C at 1.53 Å", "C15": "2 H at 1.09 Å (110° apart), 1 O at 1.46 Å and 1 C at 1.50 Å (O–C–C 108°)", "H1, H2, H3, H4, H5, H6, H7, H8, H9, H10, H11, H12, H13, H14, H15 and H16": "1 C at 1.08 to 1.10 Å", "O1 and O5": "1 C at 1.21 to 1.22 Å", "O2 and O3": "1 N at 1.22 to 1.23 Å", "O4": "2 C at 1.32 and 1.46 Å (117° apart)", "N": "2 O at 1.22 and 1.23 Å (124° apart) and 1 C at 1.49 Å", "Br": "1 C at 1.91 Å"}, "lowest_mixture_of_other_formulas": [{"formula": "H2O", "space_group": "R-3", "share_of_atoms": 0.395, "formation_energy_eV_per_atom": -1.067, "structure_is_from": "the Materials Project"}, {"formula": "C", "share_of_atoms": 0.382}, {"formula": "NH4Br", "space_group": "P-43m", "share_of_atoms": 0.158, "formation_energy_eV_per_atom": -0.6, "structure_is_from": "the Materials Project"}, {"formula": "CH4", "space_group": "I-43m", "share_of_atoms": 0.066, "formation_energy_eV_per_atom": -0.258, "structure_is_from": "the Materials Project"}], "energy_above_that_mixture_meV_per_atom": 335}, "measured": ["Measured at an unlisted temperature: a = 8.589 Å, b = 10.382 Å, c = 10.603 Å, α = 96.30°, β = 112.15° and γ = 105.65° (Weng et al., RSC Advances, 2022; COD 7245795). The relaxed volume is 8.6% smaller. In the measured cell, the relaxed fractional coordinates put the farthest atom 0.53 Å from its measured place. One C atom's 2 nearest C in the measured crystal lie at a mean of 1.36 Å, and in the relaxed one the same atoms lie at a mean of 1.39 Å. Either the calculation or the measurement may be at fault, since published coordinates are often much less sure than the cell."], "notes_on_the_results": {"notes": ["Its volume ends 9% smaller than in the measured structure from which it began. The calculation leaves out thermal and zero-point expansion.", "The strongest bonds, judged by their lengths, form separate C₁₅H₁₆O₅NBr groups, and the shortest contact between those is H–O at 2.26 Å. Between atoms other than H it is O–O at 3.00 Å.", "Started from a learned potential's guess instead, DFT ends with 50 of the 76 atoms over 0.15 Å from the places that are given, by up to 0.90 Å for H, in a cell that is strained by up to 6%. That is 11 meV lower for all 76 atoms together, though on another k-mesh.", "No moments survive from a start with parallel spins.", "The band gap is direct, at the zone-boundary point k = (0.5, −0.5, 0). Here k is in the reciprocal axes of the conventional cell."]}, "run_times": {"relaxation_and_ground_state": ["The learned potential PET-MAD, first guess at the structure, which DFT may not use (76 atoms): 72 s on 4 vCPUs (AMD EPYC).", "r²SCAN+rVV10 single point, 2 runs (76 atoms, 12 k-points, spin-polarised): 18 to 31 s each on 16 vCPUs (Intel Xeon).", "r²SCAN+rVV10 relaxation, 7 runs (76 atoms): from 17 s (12 k-points, 2 steps) to 81 s (12 k-points, 20 steps) on 16 vCPUs (Intel Xeon), summing to 6.0 min.", "r²SCAN+rVV10 single point with band energies, 2 runs (76 atoms, 12 k-points): 22 s (bands at 24 k-points) and 58 s (bands at 70 k-points) on 16 vCPUs (Intel Xeon).", "Together these used 2.2 vCPU-hours."]}}